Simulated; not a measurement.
{"formula": "Ag5SeF2", "space_group": "Cm", "property": "electric field gradients and quadrupole couplings", "method": {"name": "r²SCAN", "program": "dft", "known_error": "In our tests on 74 crystals, 83 quadrupole couplings of various elements lay typically 10% from the measured ones, and within 25% four times in five, though small ones can be far off."}, "notes": ["The gradients are for atoms at rest. Vzz is the tensor's principal value of largest size. A site's number counts its element's sites in the structure's order."], "caution": "Some of these results are doubtful; see the notes after them.", "structure": {"cell": {"a": 6.294, "b": 8.029, "c": 5.631, "beta": 107.8}, "sites": [["Ag", "2a", 0, 0, 0], ["Ag", "2a", 0.1612, 0, 0.5173], ["Ag", "2a", 0.5663, 0, 0.9755], ["Ag", "4b", 0.342, 0.2614, 0.3013], ["Se", "2a", 0.6203, 0, 0.4962], ["F", "4b", 0.2429, 0.1757, 0.8642]], "relaxed_in": "r²SCAN", "starting_structure": "a calculated one from the Alexandria database"}, "values": {"sites": {"Ag1": {"Vzz_1e21_V_per_m2": -5.31, "asymmetry": 0.62, "Vzz_axis": "at 37° to its shortest bond (to F)"}, "Ag2": {"Vzz_1e21_V_per_m2": -5.7, "asymmetry": 0.5, "Vzz_axis": "at 37° to its shortest bond (to F)"}, "Ag3": {"Vzz_1e21_V_per_m2": -3.55, "asymmetry": 0.19, "Vzz_axis": "at 36° to its shortest bond (to F)"}, "Ag4": {"Vzz_1e21_V_per_m2": -3.55, "asymmetry": 0.92, "Vzz_axis": "at 81° to its shortest bond (to F)"}, "Se": {"Vzz_1e21_V_per_m2": 11.2, "asymmetry": 0.21}, "F": {"Vzz_1e21_V_per_m2": 3.65, "asymmetry": 0.65}}}, "ground_state": {"method": "r²SCAN", "program": "dft", "energy_above_hull_meV_per_atom": 76, "magnetic_order": "none"}, "notes_on_the_results": {"notes": ["By Löwdin's projections, Ag1's d orbitals hold 9.89 electrons, and dxy + dx²−y² − (dxz + dyz)/2 − dz² is +0.02, with z along the axis of Vzz; Ag2's d orbitals hold 9.87 electrons, and dxy + dx²−y² − (dxz + dyz)/2 − dz² is +0.01, with z along the axis of Vzz; Ag4's d orbitals hold 9.87 electrons, and dxy + dx²−y² − (dxz + dyz)/2 − dz² is +0.03, with z along the axis of Vzz. These counts move charge from anions to cations, so they compare only between sites with like neighbours, and to about 0.03 electron. A positive imbalance makes Vzz more positive, but uneven p orbitals, which aren't counted, often outweigh it.", "At Se and F, a coarser mesh of k-points may change the gradient by up to a quarter, or by 0.04 × 10²¹ V/m² where it is small.", "Where the asymmetry is near 1, Vzz's sign and axis say little.", "The remaining notes are on the crystal's structure and ground state.", "The crystal's relaxation began in space group P1 with 8 atoms in the primitive cell, and ended within 0.03 Å of the higher symmetry of space group Cm."]}, "run_times": {"this_property": ["r²SCAN single point with electric field gradients, 2 runs (8 atoms): 31 s (1,521 k-points) and 3.6 min (3,264 k-points) on 16 vCPUs.", "r²SCAN single point (8 atoms, 700 k-points): 24 s on 16 vCPUs (AMD EPYC).", "Together these used 73 vCPU-minutes."]}}